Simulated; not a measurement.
{"formula": "C11H9N5O8", "space_group": "Cc", "property": "electric field gradients and quadrupole couplings", "method": {"name": "r²SCAN+rVV10", "program": "dft", "known_error": "In our tests on 74 crystals, 83 quadrupole couplings of various elements lay typically 10% from the measured ones, and within 25% four times in five, though small ones can be far off."}, "notes": ["The gradients are for atoms at rest. Vzz is the tensor's principal value of largest size. A coupling is the size of eQVzz/h, for the isotope's tabulated quadrupole moment Q (Stone, IAEA, INDC(NDS)-0833, 2021). A site's number counts its element's sites in the structure's order.", "Our tests had no ²H, and no ¹⁴N in a molecule. Where water or a CH₃, NH₃ or NH₄ group turns, a measured coupling is an average, and can be far smaller."], "caution": "Some of these results are doubtful; see the notes after them.", "structure": {"cell": {"a": 9.894, "b": 8.835, "c": 14.152, "beta": 96.52}, "sites": [["C", "4a", 0, 0.0089, 0], ["C", "4a", 0.0009, 0.0811, 0.4194], ["C", "4a", 0.0563, 0.2231, 0.4277], ["C", "4a", 0.0575, 0.0399, 0.5892], ["C", "4a", 0.1137, 0.1827, 0.5981], ["C", "4a", 0.1145, 0.2876, 0.5181], ["C", "4a", 0.2629, 0.2455, 0.0372], ["C", "4a", 0.3054, 0.2992, 0.203], ["C", "4a", 0.328, 0.1032, 0.0538], ["C", "4a", 0.368, 0.1627, 0.2208], ["C", "4a", 0.3802, 0.0638, 0.1449], ["H", "4a", 0.0567, 0.0324, 0.151], ["H", "4a", 0.172, 0.3963, 0.9402], ["H", "4a", 0.2129, 0.4425, 0.1002], ["H", "4a", 0.2194, 0.2236, 0.8932], ["H", "4a", 0.2907, 0.3831, 0.2562], ["H", "4a", 0.3747, 0.0806, 0.4948], ["H", "4a", 0.4075, 0.1315, 0.2923], ["H", "4a", 0.4311, 0.0441, 0.6582], ["H", "4a", 0.4575, 0.4595, 0.8506], ["O", "4a", 0.0158, 0.2433, 0.265], ["O", "4a", 0.0815, 0.4447, 0.3429], ["O", "4a", 0.1597, 0.4185, 0.5248], ["O", "4a", 0.1738, 0.1324, 0.7573], ["O", "4a", 0.2177, 0.3555, 0.7062], ["O", "4a", 0.333, 0.017, 0.9759], ["O", "4a", 0.3797, 0.3093, 0.411], ["O", "4a", 0.447, 0.2582, 0.5581], ["N", "4a", 0.0512, 0.3097, 0.3402], ["N", "4a", 0.172, 0.2273, 0.6928], ["N", "4a", 0.2096, 0.2897, 0.9505], ["N", "4a", 0.2557, 0.3364, 0.113], ["N", "4a", 0.4385, 0.3452, 0.489]], "relaxed_in": "r²SCAN+rVV10", "starting_structure": "a measured one from the Crystallography Open Database"}, "values": {"sites": {"C1": {"Vzz_1e21_V_per_m2": 2.72, "asymmetry": 0.57}, "C2": {"Vzz_1e21_V_per_m2": 4.22, "asymmetry": 0.23}, "C3": {"Vzz_1e21_V_per_m2": 2.69, "asymmetry": 0.64}, "C4": {"Vzz_1e21_V_per_m2": 4.11, "asymmetry": 0.27}, "C5": {"Vzz_1e21_V_per_m2": 2.73, "asymmetry": 0.52}, "C6": {"Vzz_1e21_V_per_m2": 3.18, "asymmetry": 0.13}, "C7": {"Vzz_1e21_V_per_m2": -2.01, "asymmetry": 0.65}, "C8": {"Vzz_1e21_V_per_m2": -3.2, "asymmetry": 0.33}, "C9": {"Vzz_1e21_V_per_m2": -2.6, "asymmetry": 0.4}, "C10": {"Vzz_1e21_V_per_m2": 2.56, "asymmetry": 0.27}, "C11": {"Vzz_1e21_V_per_m2": 2.97, "asymmetry": 0.21}, "H1": {"Vzz_1e21_V_per_m2": 2.72, "asymmetry": 0.01, "isotope": "2H", "quadrupole_coupling_size_MHz": 0.188, "highest_NQR_line_MHz": 0.141}, "H2": {"Vzz_1e21_V_per_m2": 3.21, "asymmetry": 0.17, "isotope": "2H", "quadrupole_coupling_size_MHz": 0.222, "highest_NQR_line_MHz": 0.176}, "H3": {"Vzz_1e21_V_per_m2": 2.48, "asymmetry": 0.18, "isotope": "2H", "quadrupole_coupling_size_MHz": 0.172, "highest_NQR_line_MHz": 0.137}, "H4": {"Vzz_1e21_V_per_m2": 3.37, "asymmetry": 0.17, "isotope": "2H", "quadrupole_coupling_size_MHz": 0.233, "highest_NQR_line_MHz": 0.184}, "H5": {"Vzz_1e21_V_per_m2": 2.84, "asymmetry": 0.08, "isotope": "2H", "quadrupole_coupling_size_MHz": 0.196, "highest_NQR_line_MHz": 0.151}, "H6": {"Vzz_1e21_V_per_m2": 3.48, "asymmetry": 0.13, "isotope": "2H", "quadrupole_coupling_size_MHz": 0.24, "highest_NQR_line_MHz": 0.188}, "H7": {"Vzz_1e21_V_per_m2": 2.91, "asymmetry": 0.06, "isotope": "2H", "quadrupole_coupling_size_MHz": 0.201, "highest_NQR_line_MHz": 0.154}, "H8": {"Vzz_1e21_V_per_m2": 2.74, "asymmetry": 0.05, "isotope": "2H", "quadrupole_coupling_size_MHz": 0.19, "highest_NQR_line_MHz": 0.145}, "H9": {"Vzz_1e21_V_per_m2": 2.84, "asymmetry": 0.02, "isotope": "2H", "quadrupole_coupling_size_MHz": 0.196, "highest_NQR_line_MHz": 0.148}, "O1": {"Vzz_1e21_V_per_m2": -21.7, "asymmetry": 0.74, "isotope": "17O", "quadrupole_coupling_size_MHz": 13.4, "highest_NQR_line_MHz": 3.71}, "O2": {"Vzz_1e21_V_per_m2": -22.8, "asymmetry": 0.67, "isotope": "17O", "quadrupole_coupling_size_MHz": 14.1, "highest_NQR_line_MHz": 3.95}, "O3": {"Vzz_1e21_V_per_m2": -16.6, "asymmetry": 0.29, "isotope": "17O", "quadrupole_coupling_size_MHz": 10.3, "highest_NQR_line_MHz": 3.03}, "O4": {"Vzz_1e21_V_per_m2": -20.8, "asymmetry": 0.86, "isotope": "17O", "quadrupole_coupling_size_MHz": 12.9, "highest_NQR_line_MHz": 3.49}, "O5": {"Vzz_1e21_V_per_m2": -22.9, "asymmetry": 0.63, "isotope": "17O", "quadrupole_coupling_size_MHz": 14.2, "highest_NQR_line_MHz": 3.98}, "O6": {"Vzz_1e21_V_per_m2": 15.1, "asymmetry": 0.7, "isotope": "17O", "quadrupole_coupling_size_MHz": 9.34, "highest_NQR_line_MHz": 2.6}, "O7": {"Vzz_1e21_V_per_m2": -21.3, "asymmetry": 0.78, "isotope": "17O", "quadrupole_coupling_size_MHz": 13.2, "highest_NQR_line_MHz": 3.61}, "O8": {"Vzz_1e21_V_per_m2": -20.1, "asymmetry": 0.92, "isotope": "17O", "quadrupole_coupling_size_MHz": 12.4, "highest_NQR_line_MHz": 3.33}, "N1": {"Vzz_1e21_V_per_m2": -1.84, "asymmetry": 0.3, "Vzz_axis": "at 61° to its shortest bond (to O)", "isotope": "14N", "quadrupole_coupling_size_MHz": 0.91, "highest_NQR_line_MHz": 0.751}, "N2": {"Vzz_1e21_V_per_m2": -1.85, "asymmetry": 0.39, "Vzz_axis": "at 60° to its shortest bond (to O)", "isotope": "14N", "quadrupole_coupling_size_MHz": 0.916, "highest_NQR_line_MHz": 0.777}, "N3": {"Vzz_1e21_V_per_m2": -7.44, "asymmetry": 0.44, "Vzz_axis": "at 87° to the line to its nearest atom, an H", "isotope": "14N", "quadrupole_coupling_size_MHz": 3.68, "highest_NQR_line_MHz": 3.16}, "N4": {"Vzz_1e21_V_per_m2": 3.67, "asymmetry": 0.74, "Vzz_axis": "at 82° to the line to its nearest atom, an H", "isotope": "14N", "quadrupole_coupling_size_MHz": 1.82, "highest_NQR_line_MHz": 1.7}, "N5": {"Vzz_1e21_V_per_m2": -2.22, "asymmetry": 0.39, "Vzz_axis": "at 60° to its shortest bond (to O)", "isotope": "14N", "quadrupole_coupling_size_MHz": 1.1, "highest_NQR_line_MHz": 0.931}}}, "ground_state": {"method": "r²SCAN+rVV10", "program": "dft", "energy_above_hull_meV_per_atom": 467, "magnetic_order": "none"}, "notes_on_the_results": {"notes": ["By Löwdin's projections, N3's p orbital along the axis of Vzz holds 1.66 electrons, and the two across it 1.29 each on average; N4's p orbital along the axis of Vzz holds 1.18 electrons, and the two across it 1.40 each on average; N5's p orbital along the axis of Vzz holds 1.13 electrons, and the two across it 1.06 each on average. These counts move charge from anions to cations, so they compare only between sites with like neighbours, and to about 0.03 electron. In our tests such counts followed large changes of a gradient, but not always those of about 10%.", "Where the asymmetry is near 1, Vzz's sign and axis say little.", "The remaining notes are on the crystal's structure and ground state.", "Its volume ends 8% smaller and its cell's a ends 7% shorter than in the measured structure from which it began. The calculation leaves out thermal and zero-point expansion.", "In our tests on crystals of molecules, so narrow a gap in r²SCAN+rVV10 was typically 25 to 40% narrower than HSE06's, which may itself be too narrow."]}, "run_times": {"this_property": ["r²SCAN+rVV10 single point with electric field gradients (66 atoms, 72 k-points): 52 s on 16 vCPUs (Intel Xeon).", "r²SCAN+rVV10 single point (66 atoms, 72 k-points): 63 s on 16 vCPUs (Intel Xeon).", "Together these used 31 vCPU-minutes."]}}